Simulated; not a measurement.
{"formula": "KTcF6", "space_group": "P312", "property": "relaxed structure and formation energy", "method": {"name": "r²SCAN", "program": "dft", "known_error": "On oxides and halides in our tests, it missed measured formation enthalpies by 0.07 eV per atom and volumes by 1% on average. Its competing phases and elements may have used any of our builds. Put on one zero, their energies agreed within 0.13 meV per atom in nine of ten, but about one magnetic run in fifty ended in another state."}, "notes": ["A learned potential took the relaxation's first steps, and DFT finished it. No distortion of lower symmetry was looked for, except any that an order of spins or orbitals brings, so the crystal may be unstable against one.", "The hull is built from a list of measured and predicted phases of these elements, in the same method. Most of those were relaxed by a learned potential and then loosely by DFT, which in a few left the potential's cell as it was.", "In our tests the cohesive energies of 22 transition metals missed by 0.4 eV per atom on average, and a compound carries its elements' errors in proportion.", "The density takes Tc's mass number as 98.", "The formation energy is relative to bcc K, hcp Tc and F₂ molecules.", "Technetium has no stable isotope, so this crystal is radioactive.", "r²SCAN can choose the wrong magnetic order, or give one to a crystal that really has none."], "caution": "Some of these results are doubtful; see the notes after them.", "structure": {"cell": {"a": 5.534, "c": 5.611}, "sites": [["K", "1a", 0, 0, 0], ["Tc", "1d", "1/3", "2/3", 0.5], ["F", "6l", 0.0603, 0.394, 0.3014]], "relaxed_in": "r²SCAN", "before_relaxation": {"source": "a calculated one from the Alexandria database", "space_group": "P312", "cell": {"a": 5.725, "c": 5.544}, "sites": [["K", "1a", 0, 0, 0], ["Tc", "1d", "1/3", "2/3", 0.5], ["F", "6l", 0.0633, 0.3954, 0.2997]]}}, "values": {"formation_energy_eV_per_atom": -2.579, "energy_above_hull_meV_per_atom": 22, "cohesive_energy_eV_per_atom": 4.13, "band_gap_eV": 0.35, "gap_is_direct": false, "least_direct_gap_eV": 0.4, "density_g_per_cm3": 2.8, "volume_Å3_per_atom": 18.6, "magnetic_order": "ferromagnetic", "kind_of_order_is_decided_in_this_method": false, "net_moment_μB_per_formula_unit": 2.0, "dimensions_of_bonding": 3, "is_polar": false, "nearest_neighbours_Å": {"Tc–F": 1.88, "K–F": 2.65}, "neighbours": {"K": "6 F at 2.65 Å [KF₆ octahedron, angles 84 to 106°]", "Tc": "6 F at 1.88 Å [TcF₆ octahedron]", "F": "1 Tc at 1.88 Å and 1 K at 2.65 Å"}, "lowest_mixture_of_other_formulas": [{"formula": "KTc2F11", "space_group": "Ibam", "share_of_atoms": 0.583, "formation_energy_eV_per_atom": -2.455, "structure_is_from": "Alexandria"}, {"formula": "K2TcF7", "space_group": "P2_1/c", "share_of_atoms": 0.417, "formation_energy_eV_per_atom": -2.732, "structure_is_by_analogy": true}], "energy_above_that_mixture_meV_per_atom": -9}, "notes_on_the_results": {"notes": ["Another state ties with parallel spins, which are shown by convention.", "The lowest orders that were compared lie within 1 meV per magnetic atom of each other, so in this method the crystal would order only below about 10 K, if at all, unless other pairs of spins couple more strongly.", "The crystal lies 22 meV per atom above another structure of this formula, one from our own calculations in space group R-3. That structure has a formation energy of −2.601 eV per atom and 14.6 Å³ per atom, and is listed with 8 atoms in its primitive cell. On its own mesh of k-points, that structure's gap is 0.3 eV in r²SCAN (a full calculation may find another magnetic order, and a gap that differs by about 1 eV).", "The magnetic order is undecided, since the lowest states are too close to rank with confidence.", "The gap depends on the order: in r²SCAN and on the same k-points, another state, with opposed spins and no net moment, has a gap that is 0.07 eV wider.", "The band gap is indirect, from M to Γ. Both edges of the gap belong to the majority spin. The least direct gap within one spin lies at Γ.", "Without a U, the gap in r²SCAN of a compound with moments on an open d shell can be several times too narrow."]}, "run_times": {"relaxation_and_ground_state": ["The learned potential PET-MAD, first guess at the structure, which DFT may not use (8 atoms): 13 s on 4 vCPUs (AMD EPYC).", "r²SCAN single point, 10 runs: from 6 s (8 atoms, 96 k-points, light settings) to 28 s (8 atoms, 384 k-points, spin-polarised) on 4 vCPUs (Intel Xeon), summing to 2.8 min.", "r²SCAN single point (16 atoms, 196 k-points, spin-polarised): 16 s on 16 vCPUs (Intel Xeon).", "r²SCAN relaxation (8 atoms, 150 k-points, spin-polarised, 7 steps): 8 s on 16 vCPUs (Intel Xeon).", "r²SCAN single point with band energies (8 atoms, 392 k-points, bands at 118 k-points, spin-polarised): 15 s on 16 vCPUs (Intel Xeon).", "r²SCAN single point with band energies (8 atoms, 392 k-points, bands at 9 k-points, spin-polarised): 44 s on 4 vCPUs (Intel Xeon).", "Together these used 25 vCPU-minutes."]}}